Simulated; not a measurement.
{"formula": "Sc2HfSb3", "space_group": "I4/mmm", "property": "relaxed structure and formation energy", "method": {"name": "r²SCAN+rVV10", "program": "dft"}, "notes": ["A learned potential took the relaxation's first steps, and DFT finished it. No distortion of lower symmetry was looked for, except any that an order of spins or orbitals brings, so the crystal may be unstable against one.", "The values with spin–orbit coupling rest on a further run, with no atom moved. All the others leave it out.", "The hull is built from a list of measured and predicted phases of these elements, in the same method. Most of those were relaxed by a learned potential and then loosely by DFT, which in a few left the potential's cell as it was.", "In our tests the cohesive energies of 22 transition metals missed by 0.4 eV per atom on average, and a compound carries its elements' errors in proportion.", "The states at the Fermi level are averaged over about 0.1 eV.", "A label such as Sb1 counts that element's sites, in the structure's order.", "The formation energy is relative to hcp Sc (ferromagnetic in r²SCAN+rVV10, unlike the real metal; the moments lower that metal by about 40 meV per Sc atom), hcp Hf and rhombohedral Sb.", "Our list of phases has no other structure of this formula, so none was compared."], "values": {"formation_energy_eV_per_atom": -0.923, "energy_above_hull_meV_per_atom": 48, "cohesive_energy_eV_per_atom": 4.84, "band_gap_eV": 0.0, "states_at_fermi_level_per_eV_per_atom": 0.33, "unenhanced_sommerfeld_coefficient_mJ_per_K2_per_mol_of_atoms": 0.77, "density_g_per_cm3": 7.11, "volume_Å3_per_atom": 24.66, "magnetic_order": "none", "formation_energy_with_spin_orbit_eV_per_atom": -0.924, "band_gap_with_spin_orbit_eV": 0.0, "states_at_fermi_level_with_spin_orbit_per_eV_per_atom": 0.33, "dimensions_of_bonding": 3, "is_polar": false, "nearest_neighbours_Å": {"Hf–Sb": 2.89, "Sc–Sb": 2.91}, "neighbours": {"Sc": "6 Sb (5 at 2.91 and 1 at 2.92 Å) [octahedron]", "Hf": "6 Sb (2 at 2.89 and 4 at 2.91 Å) [octahedron]", "Sb1": "4 Hf at 2.91 Å and 2 Sc at 2.92 Å", "Sb2": "1 Hf at 2.89 Å and 5 Sc at 2.91 Å"}, "lowest_mixture_of_other_formulas": [{"formula": "ScSb", "space_group": "Fm-3m", "share_of_atoms": 0.667, "formation_energy_eV_per_atom": -1.13, "structure_is_from": "the Materials Project"}, {"formula": "HfSb", "space_group": "Cmcm", "share_of_atoms": 0.333, "formation_energy_eV_per_atom": -0.651, "structure_is_from": "the Materials Project"}], "energy_above_that_mixture_meV_per_atom": 48}, "structure": {"cell": {"a": 4.118, "c": 17.449}, "sites": [["Sc", "4e", 0, 0, 0.3324], ["Hf", "2a", 0, 0, 0], ["Sb", "2b", 0, 0, 0.5], ["Sb", "4e", 0, 0, 0.1654]], "relaxed_in": "r²SCAN+rVV10", "before_relaxation": {"source": "a calculated one from the Alexandria database", "space_group": "I4/mmm", "cell": {"a": 4.138, "c": 17.565}, "sites": [["Sc", "4e", 0, 0, 0.3321], ["Hf", "2a", 0, 0, 0], ["Sb", "2b", 0, 0, 0.5], ["Sb", "4e", 0, 0, 0.1655]]}}, "notes_on_the_results": {"notes": ["No lower state came from starting with parallel or opposed spins."], "on_the_method": {"known_error": "On compounds with a large volume per atom in our tests, it missed measured formation enthalpies by 0.06 eV per atom and volumes by 1.7% on average. Its competing phases and elements may have used any of our builds. Put on one zero, their energies agreed within 0.13 meV per atom in nine of ten, but about one magnetic run in fifty ended in another state."}}, "run_times": {"relaxation_and_ground_state": ["The learned potential PET-MAD, first guess at the structure, which DFT may not use (6 atoms): 17 s on 4 vCPUs (Intel Xeon).", "r²SCAN+rVV10 single point, 9 runs: from 7 s (6 atoms, 243 k-points, light settings) to 26 s (12 atoms, 128 k-points, spin-polarised, light settings) on 4 vCPUs (AMD EPYC), summing to 1.8 min.", "r²SCAN+rVV10 single point, 2 runs (12 atoms, spin-polarised, light settings): 15 s (144 k-points) and 31 s (128 k-points) on 16 vCPUs.", "r²SCAN+rVV10 relaxation (6 atoms, 243 k-points, 5 steps): 14 s on 4 vCPUs (AMD EPYC).", "r²SCAN+rVV10 single point with band energies (6 atoms, 400 k-points, bands at 157 k-points): 11 s on 16 vCPUs (AMD EPYC).", "r²SCAN+rVV10 single point with density of states (6 atoms, 147 k-points, 1,176-point k-mesh for the density of states): 18 s on 4 vCPUs (AMD EPYC).", "r²SCAN+rVV10+SOC single point with density of states (6 atoms, 147 k-points, 1,176-point k-mesh for the density of states): 14 s on 16 vCPUs (AMD EPYC).", "Together these used 30 vCPU-minutes."]}}